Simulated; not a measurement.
{"formula": "BaPtAs", "space_group": "P2_13", "property": "surface energy and work function", "of": {"face": "(1 0 0)", "termination": "Pt, with Ba at 0.11 Å beneath it as cut"}, "method": {"name": "r²SCAN+rVV10 on a slab", "program": "dft", "known_error": "In our r²SCAN tests, work functions were 0.2 eV too low on average and up to 0.7 (37 faces of 16 crystals), and five elements' mean surface energies within 21% of measurement; compounds' are untested."}, "notes": ["The surface stress is rough: in our test on one face of a metal, it went from 0.8 to 1.9 N/m with the mesh and the thickness.", "The cut breaks 8.8 Ba–As (3.31 to 3.33 Å) and 4.4 Pt–As (2.44 Å) bonds per nm², for the two new faces together.", "The slab is bare and stoichiometric. A learned potential (PET-OMat) chose its cut and starting positions, from which r²SCAN+rVV10 relaxed it. A reconstruction may have been missed, and no other thickness was tried.", "The values leave out spin–orbit coupling."], "caution": "The crystal's structure or ground state is in some doubt; see the notes after the results.", "structure": {"cell": {"a": 6.728}, "sites": [["Ba", "4a", 0.1132, 0.1132, 0.1132], ["Pt", "4a", 0.4034, 0.4034, 0.4034], ["As", "4a", 0.8287, 0.8287, 0.8287]], "relaxed_in": "r²SCAN+rVV10", "starting_structure": "a calculated one from the Materials Project", "slab": {"atoms": 24, "thickness_A": 13.5, "surface_cell": {"a": 6.73, "b": 6.73, "gamma": 90.0}}}, "values": {"surface_energy_J_per_m2": 0.9, "work_function_eV": 2.92, "tensile_surface_stress_averaged_over_directions_N_per_m": 0.7, "outer_atoms_move_out_from_slab_middle_A": {"Pt": -0.56}}, "ground_state": {"method": "r²SCAN+rVV10", "program": "dft", "energy_above_hull_meV_per_atom": 0, "magnetic_order": "none"}, "notes_on_the_results": {"notes": ["Another cut of this face gives 0.92 J/m².", "The remaining notes are on the crystal's structure and ground state.", "Only estimates put some other structures of this formula higher, so one may still be lower. They rest partly on a stored DFT result in the DFT code's r²SCAN, shifted by a fit to the scale of the DFT code's r²SCAN+rVV10, and partly on a structure that a learned potential relaxed, and DFT didn't."]}, "run_times": {"this_property": ["The learned potential PET-OMat, first guess at the structure, which DFT may not use (12 atoms): 9 s on 4 vCPUs (Intel Xeon).", "The learned potential PET-OMat, screening and relaxations of candidate slabs, 3 runs (at most 112 atoms): from 37 s (1 face) to 2.1 min (9 faces) on 16 vCPUs (Intel Xeon), summing to 3.5 min.", "r²SCAN+rVV10 relaxation in a fixed cell, 4 runs (cell with vacuum, 5 steps): from 76 s (24 atoms, 36 k-points) to 2.0 min (48 atoms, 18 k-points) on 16 vCPUs (AMD EPYC), summing to 6.0 min.", "r²SCAN+rVV10 single point, 7 runs: from 38 s (12 atoms, 810 k-points) to 2.3 min (48 atoms, 36 k-points, cell with vacuum) on 16 vCPUs (AMD EPYC), summing to 8.9 min.", "Together these used 4.9 vCPU-hours.", "These runs were for 4 cuts of its faces together."]}}